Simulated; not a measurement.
{"formula": "Mn2ZrNbO8", "space_group": "Cmmm", "property": "magnetic ground state among collinear orders", "method": {"name": "r²SCAN+U (U = 1.7 eV on Mn)", "program": "our DFT code", "known_error": "On oxides and halides with a U in our tests, it told rightly whether a magnet has a net moment or is an antiferromagnet in 158 of 184, missed measured ordered moments by 0.3 μB on average, and gave an order to 10 of 11 that really have none. Its competing phases and elements may have used any of our builds. Put on one zero, their energies agreed within 0.13 meV per atom in nine of ten, but about one magnetic run in fifty ended in another state."}, "notes": ["The moments are spins alone, and a site's is that within a sphere whose radius is about 0.4 of its atom's shortest bond."], "caution": "Some of these results are doubtful; see the notes after them.", "structure": {"cell": {"a": 6.557, "b": 6.653, "c": 6.107}, "sites": [["Mn", "4k", 0, 0, 0.2511], ["Zr", "2b", 0.5, 0, 0], ["Nb", "2c", 0.5, 0, 0.5], ["O", "4g", 0.1815, 0, 0], ["O", "4h", 0.1901, 0, 0.5], ["O", "8n", 0, 0.3016, 0.2616]], "relaxed_in": "r²SCAN+U (U = 1.7 eV on Mn)", "starting_structure": "a calculated one from the Alexandria database"}, "values": {"magnetic_order": "antiferromagnetic", "kind_of_order_is_decided_in_this_method": true, "net_moment_μB_per_formula_unit": 0.0, "site_moments_μB": {"Mn": [3.06, -3.06]}, "list_of_orders": [{"order": "the ground state's order (spins opposed in all of the Mn–Mn pairs at 3.04 Å, all at 3.07 Å and none at 4.68 Å)", "energy_meV_per_magnetic_atom": -6.9}, {"order": "spins opposed in all of the Mn–Mn pairs at 3.04 Å, all at 3.07 Å and all at 4.68 Å", "energy_meV_per_magnetic_atom": -5.2}, {"order": "spins opposed in none of the Mn–Mn pairs at 3.04 Å, all at 3.07 Å and none at 4.68 Å", "energy_meV_per_magnetic_atom": -5.1}, {"order": "parallel spins", "energy_meV_per_magnetic_atom": 0}]}, "ground_state": {"method": "r²SCAN+U", "program": "our DFT code", "energy_above_hull_meV_per_atom": 86}, "repeats": [{"of": "relaxation and ground state", "report": ["VASP relaxed Mn₂ZrNbO₈ again in r²SCAN+U, from our DFT code's structure and magnetic order, with VASP's own PAW files. Our DFT code's values are in brackets.", "It has space group Cmmm, with a = 6.561 Å (6.557 Å), b = 6.652 Å (6.653 Å), c = 6.102 Å (6.107 Å), and no atom shifted by more than 0.003 Å within the cell.", "Formation energy: −2.649 eV per atom (−2.635).", "Volume: 11.10 Å³ per atom (11.10).", "Gap: 0.00 eV (0.00).", "Largest site moment: 3.05 μB (3.06).", "VASP's U acts within its atomic spheres, on other orbitals than our DFT code's, so the codes differ more than they would without a U. VASP's fitted energies for Mn and O were matched to our DFT code's results, so the formation energies agree partly by construction.", "The repeat ended in the magnetic order that it was started in.", "VASP can't search for the lowest filling of the d orbitals, so it was started from the one that our DFT code found, and kept that. Started from free atoms instead, it finds the same filling."], "run_times": {"this_calculation": ["The learned potential PET-OMat, finite-difference Hessian to precondition DFT's relaxation (12 atoms): 9 s on 4 vCPUs (Intel Xeon).", "VASP, r²SCAN+U relaxation (12 atoms, 640 k-points, spin-polarised, 3 steps): 14 min on 32 vCPUs (AMD EPYC).", "VASP, r²SCAN+U single point (12 atoms, 640 k-points, spin-polarised): 9.8 min on 16 vCPUs (AMD EPYC).", "VASP, r²SCAN+U single point with band energies (12 atoms, 640 k-points, bands at 144 k-points, spin-polarised): 13 min on 16 vCPUs (Intel Xeon).", "Together these used 14 vCPU-hours."]}}], "notes_on_the_results": {"notes": ["By their coarse meshes of k-points, the list's energies can be several meV off.", "Spins are opposed in all of the Mn–Mn pairs at 3.04 Å and in all at 3.07 Å. The spins form alternating (001) layers, 3.1 Å apart.", "This is the lowest state found from 13 collinear starts. The list's distances and energies, per Mn, are from rougher runs with fewer k-points, on the structure relaxed from parallel spins. With the two compared states relaxed and with the full k-points, this state lies 6.9 meV per Mn below parallel spins. The list leaves out further states, from +2.4 up.", "The electrons with a U may settle in several states, and this is the lowest that a search found in this cell.", "The ground state's Fermi level lies about 0.7 eV above a gap of about 0.5 eV, with 1 electron between them for every 12 atoms.", "The crystal comes out as a metal with its U, which suits insulators: a U favours moments, and an order of charges or orbitals that would open a gap can be missed."]}}